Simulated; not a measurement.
{"formula": "FeSe", "space_group": "P4/nmm", "property": "relaxed structure and ground state", "method": {"name": "PBE+D3", "program": "dft", "in_general": "The crystal is relaxed with density functional theory in a plane-wave PAW code, using PBE+D3, with spin. That is PBE, a GGA functional, with the D3(BJ) correction for dispersion forces. DFT starts from a learned potential's guess (PET-MAD or PET-OMat) where that lies near the starting structure, and from the starting structure too where the guess goes far. A few collinear magnetic orders are tried wherever a moment survives, and the relaxation keeps the starting symmetry unless such an order lowers it. All this is at 0 K, for perfectly ordered crystals, without zero-point energy, spin–orbit coupling or a Hubbard U.", "caveats": ["The ground state's runs didn't search the filling of the open d or f shell, so a state of lower energy, perhaps with a gap, may have been missed."]}, "structure": {"origin_choice": 2, "cell": {"a": 3.655, "c": 5.491}, "sites": [["Fe", "2a", 0.75, 0.25, 0], ["Se", "2c", 0.25, 0.25, 0.2677]], "relaxed_in": "PBE+D3", "starting_structure": "a measured one from the Crystallography Open Database", "before_relaxation": {"space_group": "P4/nmm", "origin_choice": 2, "cell": {"a": 3.774, "c": 5.522}, "sites": [["Fe", "2a", 0.75, 0.25, 0], ["Se", "2c", 0.25, 0.25, 0.2653]]}}, "values": {"volume_Å3_per_atom": 18.34, "density_g_per_cm3": 6.1, "formation_energy_eV_per_atom": -0.289, "band_gap_eV": 0.0, "magnetic_order": "antiferromagnetic", "net_spin_moment_μB_per_formula_unit": 0.0, "largest_atomic_spin_moment_μB": 1.84}, "measured": ["Measured at 295 K: a = 3.774 Å and c = 5.522 Å (Greenfield et al., Chemistry of Materials, 2014; COD 4002152). The relaxed volume is 6.7% smaller. In the measured cell, the relaxed fractional coordinates put every atom within 0.02 Å of its measured place."], "notes_on_the_results": {"notes": ["Relaxed FeSe: space group P4/nmm, 4 atoms in the primitive cell, 18.34 Å³ per atom, 6.10 g/cm³", "Neighbours: Fe has 4 Se at 2.35 Å and 4 Fe at 2.58 Å [FeSe₄ tetrahedron, angles 102 to 113°]. Se has 4 Fe at 2.35 Å.", "The strongest bonds, judged by their lengths, form layers, and the shortest contact between those is Se–Se at 3.63 Å.", "DFT ends in this structure both from the starting structure and from a learned potential's guess.", "Formation energy: −0.289 eV per atom, from ferromagnetic bcc Fe (space group Im-3m) and trigonal Se (space group P3_121).", "Magnetism: antiferromagnetic, with no net moment. Spins are opposed in 3/4 of the Fe–Fe pairs at 2.58 Å and in half at 3.66 Å. The moments within atomic spheres, whose radii are about 0.4 of each atom's shortest bond and so grow with it, are Fe ±1.84 μB.", "This is the lowest state found from 26 collinear starts. On one structure close to the final one, rougher runs with fewer k-points give the states these energies in meV per Fe, by the share of Fe–Fe pairs that are opposed: this order (3/4 at 2.58 Å and none at 5.49 Å), −115; half at 2.58 Å and none at 5.49 Å, −105; half at 2.58 Å and all at 5.49 Å, −104; all at 2.58 Å and all at 5.49 Å, −72; parallel (0.2 μB on Fe), 0. With each relaxed and with the full k-points, this state lies 67 meV per Fe below the state without moments. The list leaves out further states, from −71 up.", "This order strains the crystal by up to 0.6% and shifts atoms by up to 0.01 Å, which is averaged out in the structure above.", "Band gap (PBE+D3): none, as the valence and conduction bands overlap, by at least 0.11 eV. The density of states at the Fermi level, averaged over about 0.1 eV, is 0.22 per eV per atom."]}, "run_times": {"this_calculation": ["PBE+D3 single point, 32 runs: from 3 s (4 atoms, 490 k-points, light settings) to 20 s (4 atoms, 400 k-points, spin-polarised, light settings) on 4 vCPUs, summing to 4.7 min.", "PBE+D3 single point, 2 runs (16 atoms, 128 k-points, spin-polarised, light settings): 11 to 15 s each on 16 vCPUs (AMD EPYC).", "PBE+D3 relaxation, 16 runs: from 8 s (4 atoms, 500 k-points, 5 steps) to 45 s (4 atoms, 2,916 k-points, 5 steps) on 4 vCPUs, summing to 5.8 min.", "PBE+D3 relaxation, 10 runs (spin-polarised): from 11 s (8 atoms, 600 k-points, 5 steps) to 51 s (16 atoms, 800 k-points, 2 steps) on 16 vCPUs, summing to 3.6 min.", "PBE+D3 single point with band energies, 3 runs (16 atoms, 800 k-points, spin-polarised): from 28 s (bands at 17 k-points) to 49 s (bands at 162 k-points) on 16 vCPUs (AMD EPYC), summing to 1.8 min.", "s-dftd3, D3 dispersion energies at several volumes (4 atoms): 1 s on 4 vCPUs (Intel Xeon).", "Together these used 2.2 vCPU-hours."]}}